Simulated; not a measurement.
{"step": "SiN(CH3)2* → N(CH3)2* + Si*", "face": "ZrSi₂(021)", "about": "Part of a network of reactions for the thermal atomic layer deposition of ZrSi2 on itself. The slab was cut from the crystal at rev-vdW-DF2's lattice (a = 3.698, b = 14.789, c = 3.674 Å), and is 8.9 Å thick, with its lowest 56% of atoms held and Si outermost. In rev-vdW-DF2 it had the lowest surface energy, by only 2.8%, of 36 endings of 9 low-index faces that aren't polar, each in its smallest cell, at chemical potentials midway between those of the film's equilibria with its two neighbouring solids. In rev-vdW-DF2's tests of this slab with Cl, CO and an adatom, a finer k-mesh than the energies' moved an energy of adsorption by up to 0.02 eV (1.3%), a wider cell (where the site was the same) by 0.03 eV (2.3%), and more held layers by 0.10 eV (7.1%), where the percentages are of those energies' mean size. By rev-vdW-DF2's static energies this ending would take up more Si even at the film's Si-poor limit, so a lone fragment here binds to a face that would probably be partly covered.", "method": "Plane-wave PAW DFT in our DFT code. rev-vdW-DF2 made the structures and vibrations, from starts that learned potentials proposed, and r²SCAN+rVV10, optB88-vdW and RPBE are single points on those structures. optB88-vdW is close kin to rev-vdW-DF2, so their agreement shows little, and RPBE has no dispersion, so it binds large fragments too weakly. A star marks what is adsorbed. Each fragment is alone in its cell on a clean face, where a film that grows is crowded and rough. Energies are electronic, with no zero-point energy unless they say so. The slab is Zr18Si36, with its lowest 30 atoms held, in a cell of 0.92 nm² by 25 Å, with a dipole correction. Its k-mesh is 2×2 shifted for structures and 3×3 for energies, which are extrapolated from a Gaussian smearing of 0.2 eV. Each energy had a search for lower electronic states. rev-vdW-DF2's also tested for a magnet, and the other methods have spin only where it found one. Wavenumbers are with the slab held still, so by the reduced mass the stretch of a bond to one of its atoms is too low, by up to about half where that atom is much the lighter. Reactants and products are each at their lowest found, and apart, from runs that aren't among those timed here. Atoms count as bonded within 1.22 times the sum of their covalent radii plus 0.1 Å, and hollows of different stacking aren't told apart.", "search": "The learned potential PET-MAD began 18 scans and 40 guesses with the bonds half made, and refined the lowest, which it also tried at 24 other places. Another learned potential climbed from 32 copies of the lowest tops. DFT tried 4 of the lowest paths, and a lower one may exist. Moves between sites and conformers are taken to be faster than the step. One calculator jumped between all these structures, which is the likely cause of any warning on its trajectory's energy.", "known_errors": ["Against 15 barriers of small molecules on Ru, Rh, Ir and NiAl, derived from measurements (three are those of functionals that match molecular beams, one of them RPBE), the mean absolute error was 0.41 eV (46% of the mean size) in rev-vdW-DF2, 0.50 (55%) in r²SCAN+rVV10, 0.35 (39%) in optB88-vdW and 0.16 (18%) in RPBE. On average rev-vdW-DF2 put the 7 from the gas 0.56 eV (77%) too low, the 5 splittings on the surface 0.29 eV (31%) too low and the 3 recombinations 0.28 eV (22%) too high. In rev-vdW-DF2, 29 differences between them of over 0.2 eV (0.87 on average) were 58% off, and 86% had the right sign. So rev-vdW-DF2 missed our pass mark (0.2 eV and 25%, with differences under 50% off and 85% right in sign). RPBE met it. Trends between faces are barely tested. No measured case had a halogen, a precursor or a large ligand, or was on Mo or a silicide.", "A random 162 steps were searched again on PET-MAD alone, about three times as hard and from another seed. In rev-vdW-DF2 its top was over 0.1 eV lower (about 14% of a typical barrier) in 24, and that much higher in 11. Only 10 of the lower ones were converged saddles that lead to the products, and those were at most 0.5 eV lower.", "As a test of the program alone, VASP made r²SCAN+rVV10 single points on the same structures for 1099 steps of smaller fragments without spin. Its barriers differed from our DFT code's by a mean 0.004 eV (0.6% of their mean size), and by at most 0.03."], "outcome": "The top is a saddle that was converged on DFT's forces, with a negative curvature along its mode. DFT relaxations from its two sides gave the structures before and after it. Those could stop at 0.05 eV/Å, so either may be a shelf and no true minimum.", "top_above_the_reactants_eV": {"rev-vdW-DF2": 0.91, "r²SCAN+rVV10": 1.03, "optB88-vdW": 0.93, "RPBE": 1.19, "range": "0.28 eV, 28% of their mean size (0.12 eV without RPBE)"}, "reaction_energy_eV": {"rev-vdW-DF2": -0.39, "r²SCAN+rVV10": -0.39, "optB88-vdW": -0.42, "RPBE": 0.05, "range": "0.47 eV, 150% of their mean size (0.03 eV without RPBE)", "signs": "differ, but only by RPBE's"}, "rates": {"about": "By transition-state theory, at kT/h over the highest in free energy of the top and the two sides, with no tunnelling, diffusion or count of equivalent paths. Where two fragments meet, a constant is per site, and is to be multiplied by both coverages. The adsorbate's atoms vibrate harmonically on a rigid slab, with imaginary modes and those under 50 cm⁻¹ raised to that, which understates the entropy of what is loosely bound.", "°C": [200, 300, 400], "forward": {"rev-vdW-DF2_zero_point_change_to_the_top_eV": -0.02, "rev-vdW-DF2_prefactor_over_the_top_at_300_°C_per_s": "2.7e+11", "log10_rate_constant_per_s": {"rev-vdW-DF2": [1.9, 3.6, 4.7], "r²SCAN+rVV10": [0.7, 2.6, 3.9], "optB88-vdW": [1.7, 3.4, 4.6], "RPBE": [-1.0, 1.2, 2.7], "range": [2.9, 2.4, 2.0], "range_without_RPBE": [1.2, 1.0, 0.8]}}, "backward": {"rev-vdW-DF2_zero_point_change_to_the_top_eV": -0.03, "rev-vdW-DF2_prefactor_over_the_top_at_300_°C_per_s": "6.5e+12", "log10_rate_constant_per_s": {"rev-vdW-DF2": [-0.8, 1.6, 3.3], "r²SCAN+rVV10": [-2.0, 0.6, 2.4], "optB88-vdW": [-1.3, 1.2, 2.9], "RPBE": [1.0, 3.1, 4.5], "range": [3.0, 2.5, 2.1], "range_without_RPBE": [1.2, 1.0, 0.9]}}}, "in_rev-vdW-DF2": {"apart": {"SiN(CH3)2*": "Si to 3 Si and 2 Zr", "N(CH3)2*": "N to 1 Si and 1 Zr", "Si*": "Si to 2 Si and 2 Zr"}, "along_the_path": {"before": {"eV_against_the_top_on_the_structures_mesh": -0.89, "parting_N5–Si10_Å": 1.72, "bonded": "Si to 3 Si and 2 Zr"}, "top": {"eV_against_the_top_on_the_structures_mesh": 0.0, "parting_N5–Si10_Å": 2.31, "bonded": "N to 1 Si; Si to 3 Si and 3 Zr"}, "after": {"eV_against_the_top_on_the_structures_mesh": -0.38, "parting_N5–Si10_Å": 3.24, "bonded": "N to 1 Si; Si to 3 Si and 3 Zr"}}, "at_the_top": {"bonds_to_the_slab_Å": {"N5–Si(s)": [1.88], "Si10–Si(s)": [2.35, 2.37, 2.51], "Si10–Zr(s)": [2.83, 3.02, 3.26]}, "own_bonds_Å": {"C1–N5": 1.46, "N5–C6": 1.46, "N5–Si10": 2.31}, "bader_charge_e": -0.76, "bader_charges_e": {"C1": 0.32, "N5": -1.34, "C6": 0.31, "Si10": -0.1}, "work_function_eV": {"clean": 4.95, "with_it": 4.01}, "d_band_centre_of_the_bonded_atoms_when_clean_eV": 1.3, "largest_move_of_a_slab_atom_Å": 0.41, "wavenumbers_cm-1": "69i 78 128 171 202 223 230 264 273 286 319 488 883 1023 1061 1113 1133 1198 1381 1402 1407 1423 1427 1445 2883 2895 2934 2960 2974 2991", "structure_Å": "C1 0.00 0.00 2.47; H2 0.97 0.22 2.01; H3 -0.05 0.50 3.45; H4 -0.07 -1.09 2.63; N5 -1.08 0.50 1.62; C6 -2.38 0.41 2.28; H7 -2.34 0.90 3.27; H8 -3.15 0.92 1.67; H9 -2.71 -0.64 2.40; Si10 -0.80 2.39 0.34; Si(s) -1.02 0.13 -0.22; Si(s) -0.64 2.55 -2.16; Zr(s) 1.62 0.90 -1.26; Zr(s) -3.22 1.98 -1.07; Zr(s) -1.24 5.03 -1.08; Si(s) 1.11 3.56 -0.45"}}, "run_times": ["a search for a fragment's poses with the learned potential PET-MAD (64 atoms): 811 s on 16 vCPUs (Intel Xeon).", "a search for a step's saddles with the learned potential PET-MAD (64 atoms): 887 s on 16 vCPUs (Intel Xeon).", "rev-vdW-DF2 search for a saddle and its ends in our DFT code, with the learned potential PET-MAD choosing the steps, 2 runs (64 atoms): 203 to 519 s each on 16 vCPUs (AMD EPYC).", "rev-vdW-DF2 relaxation of a slab in our DFT code (54 atoms): 18 s on 16 vCPUs (AMD EPYC).", "rev-vdW-DF2 single point on a slab in our DFT code, with a search for lower electronic states, 3 runs (54 to 64 atoms): 11 to 305 s each on 16 vCPUs (AMD EPYC, Intel Xeon).", "r²SCAN+rVV10 single point on a slab in our DFT code, with a search for lower electronic states, 2 runs (54 to 64 atoms): 105 to 157 s each on 16 vCPUs (Intel Xeon).", "optB88-vdW single point on a slab in our DFT code, with a search for lower electronic states, 2 runs (54 to 64 atoms): 49 to 50 s each on 16 vCPUs (Intel Xeon).", "RPBE single point on a slab in our DFT code, with a search for lower electronic states, 2 runs (54 to 64 atoms): 16 to 49 s each on 16 vCPUs (AMD EPYC, Intel Xeon).", "searches for saddles and their ends with a learned potential, and not DFT (64 atoms): 31 s on one shared H100.", "rev-vdW-DF2 force constants of an adsorbate by finite differences in our DFT code, 2 runs (64 atoms): 302 to 417 s each on 16 vCPUs (AMD EPYC, Intel Xeon)."]}